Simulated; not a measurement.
{"formula": "PdSi", "space_group": "Pnma", "property": "vacancy", "of": {"defect": "Si vacancy", "charge": 0}, "method": {"name": "r²SCAN supercell, relaxed in a fixed cell", "program": "dft", "known_error": "In 25 pure metals the vacancy's energy was 0.3 eV from the measured one on average and up to 1.1 eV off; no alloy or metallic compound was checked, and of magnetic compounds only two oxides, whose O vacancies were 0.3 and 0.9 eV too high."}, "notes": ["It is in a supercell of 64 atoms that repeats every 10.8 Å."], "caution": "Some of these results are doubtful; see the notes after them.", "values": {"formation_energy_with_its_atom_put_in_its_element_eV": 0.57, "the_same_with_no_atom_moved_eV": 0.9, "element_as": "Si (space group Fd-3m)", "change_of_net_moment_muB": 0.0}, "structure": {"cell": {"a": 5.582, "b": 3.451, "c": 6.132}, "sites": [["Pd", "4c", 0.0029, 0.25, 0.1912], ["Si", "4c", 0.1761, 0.25, 0.5723]], "relaxed_in": "r²SCAN", "starting_structure": "a measured one from the Crystallography Open Database"}, "ground_state": {"method": "r²SCAN", "program": "dft", "energy_above_hull_meV_per_atom": 2, "magnetic_order": "none"}, "notes_on_the_results": {"notes": ["Relaxing moves the nearest atoms: 6 Pd by 0.04 Å outwards on average; 2 Si by 0.10 Å inwards on average.", "A learned potential (PET-OMat) gave DFT its first guess, and found no other low minimum by pushing the atoms around this vacancy.", "The crystal lies above a mixture that has elemental Si, so Si's chemical potential in it may be above the element's, which would raise the energy by as much."]}, "run_times": {"this_property": ["The learned potential PET-OMat, relaxations of a supercell with a vacancy (63 atoms, 1 defect position): 30 s on 16 vCPUs (AMD EPYC).", "r²SCAN relaxation in a fixed cell, 2 runs (16 k-points, 4 steps): 42 s (63 atoms) and 75 s (64 atoms) on 16 vCPUs.", "r²SCAN single point, 5 runs: from 10 s (8 atoms, 1,536 k-points) to 3.2 min (63 atoms, 192 k-points) on 16 vCPUs (AMD EPYC), summing to 6.0 min.", "r²SCAN single point (8 atoms, 128 k-points): 4 s on 4 vCPUs (AMD EPYC).", "Together these used 2.2 vCPU-hours.", "Its runs, timed or not, include those on the perfect crystal, but not any shared ones behind its element's energy."]}}